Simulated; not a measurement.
{"formula": "BaHo2ZnO5", "space_group": "Pnma", "property": "permittivity and refractive index", "units": {}, "notes": ["The starting structure is a measured one from the Crystallography Open Database, with 36 atoms in the primitive cell.", "Our PAW files hold the 4f electrons of Ho in the core, as those of a trivalent ion, so its 4f moments and levels are left out unless a method treats that shell by name.", "A method without structure_from relaxed the crystal itself. Its time sums all of its runs on this crystal, with any search of magnetic orders. A method with structure_from starts from that ground state, whose runs its time leaves out, and so does one with relaxed_again_from, which then relaxes the crystal by its own method. Runs on elements and free atoms, which many crystals share, are mostly left out too. Machines differ, so like runs' times can differ severalfold. K-points are counted before symmetry."], "notes_on_several_methods": [{"methods": ["B3LYP", "HSE06", "HSE06+D3", "HSEsol", "PBE0", "r²SCAN0", "r²SCANh"], "note": "The force constants come from a coarser k-mesh than usual, and are corrected by the change that r²SCAN shows between the two."}], "caution": "Some of these results are doubtful; see the notes after them.", "calculated": {"the local density approximation": [{"method": "LDA", "program": "dft", "structure_from": "LDA", "calculation": "the dielectric response", "qualified_as": {"refractive index": "of the electrons alone, at long wavelengths", "birefringence": "of the electrons alone, at long wavelengths; in size"}, "values": {"static permittivity": 18.6, "electronic permittivity": 4.62, "refractive index": 2.15, "birefringence": 0.0234}, "details": {"static permittivity": "a mean over directions, with 17.7 along a, 20.4 along b and 17.7 along c of the calculated Pnma cell", "electronic permittivity": "a mean over directions, with 4.68 along a, 4.62 along b and 4.58 along c of the calculated Pnma cell", "refractive index": "a mean over directions, with 2.16 along a, 2.15 along b and 2.14 along c of the calculated Pnma cell"}, "vCPU_hours": 3.9, "longest_run": "LDA DFPT Γ-point phonons, permittivity and Born charges with their ground state (36 atoms, 24 k-points, 192-point k-mesh for the field's response in a reduced basis): 15 min on 16 vCPUs (AMD EPYC)"}], "GGAs": [{"method": "BLYP", "program": "dft", "structure_from": "BLYP", "calculation": "the dielectric response", "qualified_as": {"refractive index": "of the electrons alone, at long wavelengths", "birefringence": "of the electrons alone, at long wavelengths; in size"}, "values": {"static permittivity": 25.0, "electronic permittivity": 4.4, "refractive index": 2.1, "birefringence": 0.0224}, "details": {"static permittivity": "a mean over directions, with 23.3 along a, 28.6 along b and 23 along c of the calculated Pnma cell", "electronic permittivity": "a mean over directions, with 4.43 along a, 4.43 along b and 4.34 along c of the calculated Pnma cell", "refractive index": "a mean over directions, with 2.11 along a, 2.1 along b and 2.08 along c of the calculated Pnma cell"}, "vCPU_hours": 2.6, "longest_run": "BLYP DFPT Γ-point phonons, permittivity and Born charges with their ground state (36 atoms, 16 k-points, 72-point k-mesh for the field's response in a reduced basis): 9.6 min on 16 vCPUs (AMD EPYC)"}, {"method": "PBE", "program": "dft", "structure_from": "PBE", "calculation": "the dielectric response", "qualified_as": {"refractive index": "of the electrons alone, at long wavelengths", "birefringence": "of the electrons alone, at long wavelengths; in size"}, "values": {"static permittivity": 22.7, "electronic permittivity": 4.54, "refractive index": 2.13, "birefringence": 0.0235}, "details": {"static permittivity": "a mean over directions, with 21.3 along a, 25.2 along b and 21.5 along c of the calculated Pnma cell", "electronic permittivity": "a mean over directions, with 4.58 along a, 4.55 along b and 4.48 along c of the calculated Pnma cell", "refractive index": "a mean over directions, with 2.14 along a, 2.13 along b and 2.12 along c of the calculated Pnma cell"}, "vCPU_hours": 3.0, "longest_run": "PBE DFPT Γ-point phonons, permittivity and Born charges with their ground state (36 atoms, 16 k-points, 72-point k-mesh for the field's response in a reduced basis): 11 min on 16 vCPUs (AMD EPYC)"}, {"method": "PBEsol", "program": "dft", "structure_from": "PBEsol", "calculation": "the dielectric response", "qualified_as": {"refractive index": "of the electrons alone, at long wavelengths", "birefringence": "of the electrons alone, at long wavelengths; in size"}, "values": {"static permittivity": 20.2, "electronic permittivity": 4.62, "refractive index": 2.15, "birefringence": 0.024}, "details": {"static permittivity": "a mean over directions, with 19.1 along a, 22.2 along b and 19.3 along c of the calculated Pnma cell", "electronic permittivity": "a mean over directions, with 4.67 along a, 4.62 along b and 4.57 along c of the calculated Pnma cell", "refractive index": "a mean over directions, with 2.16 along a, 2.15 along b and 2.14 along c of the calculated Pnma cell"}, "vCPU_hours": 5.3, "longest_run": "PBEsol DFPT Γ-point phonons, permittivity and Born charges with their ground state (36 atoms, 24 k-points, 192-point k-mesh for the field's response in a reduced basis): 20 min on 16 vCPUs (Intel Xeon)"}, {"method": "revPBE", "program": "dft", "structure_from": "revPBE", "calculation": "the dielectric response", "qualified_as": {"refractive index": "of the electrons alone, at long wavelengths", "birefringence": "of the electrons alone, at long wavelengths; in size"}, "values": {"static permittivity": 24.9, "electronic permittivity": 4.5, "refractive index": 2.12, "birefringence": 0.0226}, "details": {"static permittivity": "a mean over directions, with 23.1 along a, 28.2 along b and 23.4 along c of the calculated Pnma cell", "electronic permittivity": "a mean over directions, with 4.54 along a, 4.52 along b and 4.44 along c of the calculated Pnma cell", "refractive index": "a mean over directions, with 2.13 along a, 2.13 along b and 2.11 along c of the calculated Pnma cell"}, "vCPU_hours": 3.8, "longest_run": "revPBE DFPT Γ-point phonons, permittivity and Born charges with their ground state (36 atoms, 16 k-points, 72-point k-mesh for the field's response in a reduced basis): 14 min on 16 vCPUs (AMD EPYC)"}, {"method": "RPBE", "program": "dft", "structure_from": "RPBE", "calculation": "the dielectric response", "qualified_as": {"refractive index": "of the electrons alone, at long wavelengths", "birefringence": "of the electrons alone, at long wavelengths; in size"}, "values": {"static permittivity": 25.9, "electronic permittivity": 4.49, "refractive index": 2.12, "birefringence": 0.0222}, "details": {"static permittivity": "a mean over directions, with 23.9 along a, 29.5 along b and 24.2 along c of the calculated Pnma cell", "electronic permittivity": "a mean over directions, with 4.52 along a, 4.51 along b and 4.43 along c of the calculated Pnma cell", "refractive index": "a mean over directions, with 2.13 along a, 2.12 along b and 2.1 along c of the calculated Pnma cell"}, "vCPU_hours": 5.6, "longest_run": "RPBE DFPT Γ-point phonons, permittivity and Born charges with their ground state (36 atoms, 16 k-points, 72-point k-mesh for the field's response in a reduced basis): 21 min on 16 vCPUs (Intel Xeon)"}], "GGAs with dispersion forces": [{"method": "PBE+D3", "program": "dft", "structure_from": "PBE+D3", "calculation": "the dielectric response", "qualified_as": {"refractive index": "of the electrons alone, at long wavelengths", "birefringence": "of the electrons alone, at long wavelengths; in size"}, "values": {"static permittivity": 20.5, "electronic permittivity": 4.55, "refractive index": 2.13, "birefringence": 0.0246}, "details": {"static permittivity": "a mean over directions, with 19.4 along a, 22.6 along b and 19.5 along c of the calculated Pnma cell", "electronic permittivity": "a mean over directions, with 4.6 along a, 4.55 along b and 4.49 along c of the calculated Pnma cell", "refractive index": "a mean over directions, with 2.14 along a, 2.13 along b and 2.12 along c of the calculated Pnma cell"}, "vCPU_hours": 13, "longest_run": "PBE+D3 DFPT Γ-point phonons, permittivity and Born charges with their ground state (36 atoms, 24 k-points, 192-point k-mesh for the field's response in a reduced basis): 49 min on 16 vCPUs (Intel Xeon)"}, {"method": "revPBE+D3", "program": "dft", "structure_from": "revPBE+D3", "calculation": "the dielectric response", "qualified_as": {"refractive index": "of the electrons alone, at long wavelengths", "birefringence": "of the electrons alone, at long wavelengths; in size"}, "values": {"static permittivity": 20.5, "electronic permittivity": 4.52, "refractive index": 2.13, "birefringence": 0.0253}, "details": {"static permittivity": "a mean over directions, with 19.3 along a, 22.6 along b and 19.5 along c of the calculated Pnma cell", "electronic permittivity": "a mean over directions, with 4.57 along a, 4.53 along b and 4.46 along c of the calculated Pnma cell", "refractive index": "a mean over directions, with 2.14 along a, 2.13 along b and 2.11 along c of the calculated Pnma cell"}, "vCPU_hours": 3.1, "longest_run": "revPBE+D3 DFPT Γ-point phonons, permittivity and Born charges with their ground state (36 atoms, 24 k-points, 192-point k-mesh for the field's response in a reduced basis): 12 min on 16 vCPUs (AMD EPYC)"}], "meta-GGAs": [{"method": "r²SCAN", "program": "dft", "structure_from": "r²SCAN", "calculation": "the dielectric response", "qualified_as": {"refractive index": "of the electrons alone, at long wavelengths", "birefringence": "of the electrons alone, at long wavelengths; in size"}, "values": {"static permittivity": 18.6, "electronic permittivity": 4.21, "refractive index": 2.05, "birefringence": 0.0197}, "details": {"static permittivity": "a mean over directions, with 17.7 along a, 20.2 along b and 18 along c of the calculated Pnma cell", "electronic permittivity": "a mean over directions, with 4.25 along a, 4.21 along b and 4.17 along c of the calculated Pnma cell", "refractive index": "a mean over directions, with 2.06 along a, 2.05 along b and 2.04 along c of the calculated Pnma cell"}, "vCPU_hours": 4.6, "longest_run": "r²SCAN DFPT Γ-point phonons, permittivity and Born charges with their ground state (36 atoms, 24 k-points, 96-point k-mesh for the field's response in a reduced basis): 17 min on 16 vCPUs (AMD EPYC)"}, {"method": "r²SCAN", "program": "dft", "structure_from": "r²SCAN+rVV10", "calculation": "the dielectric response", "qualified_as": {"refractive index": "of the electrons alone, at long wavelengths", "birefringence": "of the electrons alone, at long wavelengths; in size"}, "values": {"electronic permittivity": 4.22, "refractive index": 2.05, "birefringence": 0.0202}, "details": {"electronic permittivity": "a mean over directions, with 4.26 along a, 4.22 along b and 4.18 along c of the calculated Pnma cell", "refractive index": "a mean over directions, with 2.06 along a, 2.05 along b and 2.04 along c of the calculated Pnma cell"}, "vCPU_hours": 13, "longest_run": "r²SCAN+rVV10 finite-difference Γ-point phonons with their ground state (36 atoms, 24 k-points): 43 min on 16 vCPUs (Intel Xeon)", "time_is_shared_with": ["r²SCAN+rVV10"]}, {"method": "r²SCAN", "program": "dft", "structure_from": "r²SCAN+D4", "calculation": "the dielectric response", "qualified_as": {"refractive index": "of the electrons alone, at long wavelengths", "birefringence": "of the electrons alone, at long wavelengths; in size"}, "values": {"electronic permittivity": 4.21, "refractive index": 2.05, "birefringence": 0.02}, "details": {"electronic permittivity": "a mean over directions, with 4.26 along a, 4.22 along b and 4.17 along c of the calculated Pnma cell", "refractive index": "a mean over directions, with 2.06 along a, 2.05 along b and 2.04 along c of the calculated Pnma cell"}, "vCPU_hours": 2.7, "longest_run": "r²SCAN+D4 finite-difference Γ-point phonons with their ground state (36 atoms, 24 k-points): 6.9 min on 16 vCPUs (AMD EPYC)", "time_is_shared_with": ["r²SCAN+D4"]}, {"method": "r²SCAN+D3", "program": "dft", "structure_from": "r²SCAN+D3", "calculation": "the dielectric response", "qualified_as": {"refractive index": "of the electrons alone, at long wavelengths", "birefringence": "of the electrons alone, at long wavelengths; in size"}, "values": {"static permittivity": 17.9, "electronic permittivity": 4.22, "refractive index": 2.05, "birefringence": 0.0201}, "details": {"static permittivity": "a mean over directions, with 17.1 along a, 19.4 along b and 17.3 along c of the calculated Pnma cell", "electronic permittivity": "a mean over directions, with 4.26 along a, 4.22 along b and 4.18 along c of the calculated Pnma cell", "refractive index": "a mean over directions, with 2.06 along a, 2.05 along b and 2.04 along c of the calculated Pnma cell"}, "vCPU_hours": 7.3, "longest_run": "r²SCAN+D3 DFPT Γ-point phonons, permittivity and Born charges with their ground state (36 atoms, 24 k-points, 96-point k-mesh for the field's response in a reduced basis): 28 min on 16 vCPUs (Intel Xeon)"}, {"method": "r²SCAN+D4", "program": "dft", "structure_from": "r²SCAN+D4", "calculation": "the dielectric response", "values": {"static permittivity": 18.3}, "details": {"static permittivity": "a mean over directions, with 17.4 along a, 19.8 along b and 17.6 along c of the calculated Pnma cell"}, "vCPU_hours": 2.7, "longest_run": "r²SCAN+D4 finite-difference Γ-point phonons with their ground state (36 atoms, 24 k-points): 6.9 min on 16 vCPUs (AMD EPYC)", "time_is_shared_with": ["r²SCAN"]}, {"method": "r²SCAN+rVV10", "program": "dft", "structure_from": "r²SCAN+rVV10", "calculation": "the dielectric response", "values": {"static permittivity": 17.7}, "details": {"static permittivity": "a mean over directions, with 16.9 along a, 19.1 along b and 17.1 along c of the calculated Pnma cell"}, "vCPU_hours": 13, "longest_run": "r²SCAN+rVV10 finite-difference Γ-point phonons with their ground state (36 atoms, 24 k-points): 43 min on 16 vCPUs (Intel Xeon)", "time_is_shared_with": ["r²SCAN"]}], "hybrid functionals": [{"method": "B3LYP", "program": "dft", "structure_from": "B3LYP", "calculation": "the dielectric response", "qualified_as": {"refractive index": "of the electrons alone, at long wavelengths", "birefringence": "of the electrons alone, at long wavelengths; in size"}, "caution": "Some of these results are doubtful; see the notes after them.", "values": {"static permittivity": 21.2, "electronic permittivity": 3.95, "refractive index": 1.99, "birefringence": 0.0167}, "details": {"static permittivity": "a mean over directions, with 19.9 along a, 23.6 along b and 20.2 along c of the calculated Pnma cell", "electronic permittivity": "a mean over directions, with 3.98 along a, 3.96 along b and 3.91 along c of the calculated Pnma cell", "refractive index": "a mean over directions, with 1.99 along a, 1.99 along b and 1.98 along c of the calculated Pnma cell"}, "vCPU_hours": 28, "longest_run": "B3LYP DFPT Γ-point phonons with their ground state (36 atoms, 8 k-points): 32 min on 32 vCPUs (Intel Xeon)"}, {"method": "HSE06", "program": "dft", "structure_from": "HSE06", "calculation": "the dielectric response", "qualified_as": {"refractive index": "of the electrons alone, at long wavelengths", "birefringence": "of the electrons alone, at long wavelengths; in size"}, "caution": "Some of these results are doubtful; see the notes after them.", "values": {"static permittivity": 19.7, "electronic permittivity": 3.99, "refractive index": 2.0, "birefringence": 0.0164}, "details": {"static permittivity": "a mean over directions, with 18.5 along a, 21.5 along b and 19.1 along c of the calculated Pnma cell", "electronic permittivity": "a mean over directions, with 4.02 along a, 4 along b and 3.96 along c of the calculated Pnma cell", "refractive index": "a mean over directions, with 2.01 along a, 2 along b and 1.99 along c of the calculated Pnma cell"}, "vCPU_hours": 22, "longest_run": "HSE06 DFPT Γ-point phonons with their ground state (36 atoms, 8 k-points): 52 min on 16 vCPUs (AMD EPYC)"}, {"method": "HSE06+D3", "program": "dft", "structure_from": "HSE06+D3", "calculation": "the dielectric response", "qualified_as": {"refractive index": "of the electrons alone, at long wavelengths", "birefringence": "of the electrons alone, at long wavelengths; in size"}, "values": {"static permittivity": 17.4, "electronic permittivity": 3.99, "refractive index": 2.0, "birefringence": 0.016}, "details": {"static permittivity": "a mean over directions, with 16.5 along a, 18.9 along b and 16.9 along c of the calculated Pnma cell", "electronic permittivity": "a mean over directions, with 4.02 along a, 3.99 along b and 3.96 along c of the calculated Pnma cell", "refractive index": "a mean over directions, with 2.01 along a, 2 along b and 1.99 along c of the calculated Pnma cell"}, "vCPU_hours": 36, "longest_run": "HSE06+D3 DFPT Γ-point phonons with their ground state (36 atoms, 8 k-points): 97 min on 16 vCPUs (Intel Xeon)"}, {"method": "HSEsol", "program": "dft", "structure_from": "HSEsol", "calculation": "the dielectric response", "qualified_as": {"refractive index": "of the electrons alone, at long wavelengths", "birefringence": "of the electrons alone, at long wavelengths; in size"}, "values": {"static permittivity": 18.1, "electronic permittivity": 4.02, "refractive index": 2.0, "birefringence": 0.0148}, "details": {"static permittivity": "a mean over directions, with 17.1 along a, 19.6 along b and 17.6 along c of the calculated Pnma cell", "electronic permittivity": "a mean over directions, with 4.05 along a, 4.02 along b and 3.99 along c of the calculated Pnma cell", "refractive index": "a mean over directions, with 2.01 along a, 2 along b and 2 along c of the calculated Pnma cell"}, "vCPU_hours": 38, "longest_run": "HSEsol DFPT Γ-point phonons with their ground state (36 atoms, 8 k-points): 1.7 h on 16 vCPUs (Intel Xeon)"}, {"method": "PBE0", "program": "dft", "structure_from": "PBE0", "calculation": "the dielectric response", "qualified_as": {"refractive index": "of the electrons alone, at long wavelengths", "birefringence": "of the electrons alone, at long wavelengths; in size"}, "caution": "Some of these results are doubtful; see the notes after them.", "values": {"static permittivity": 19.4, "electronic permittivity": 3.98, "refractive index": 1.99, "birefringence": 0.0163}, "details": {"static permittivity": "a mean over directions, with 18.2 along a, 21.1 along b and 18.8 along c of the calculated Pnma cell", "electronic permittivity": "a mean over directions, with 4.01 along a, 3.98 along b and 3.94 along c of the calculated Pnma cell", "refractive index": "a mean over directions, with 2 along a, 1.99 along b and 1.99 along c of the calculated Pnma cell"}, "vCPU_hours": 23, "longest_run": "PBE0 DFPT Γ-point phonons with their ground state (36 atoms, 8 k-points): 54 min on 16 vCPUs (AMD EPYC)"}, {"method": "r²SCAN0", "program": "dft", "structure_from": "r²SCAN0", "calculation": "the dielectric response", "qualified_as": {"refractive index": "of the electrons alone, at long wavelengths", "birefringence": "of the electrons alone, at long wavelengths; in size"}, "caution": "Some of these results are doubtful; see the notes after them.", "values": {"static permittivity": 17.2, "electronic permittivity": 3.83, "refractive index": 1.96, "birefringence": 0.0152}, "details": {"static permittivity": "a mean over directions, with 16.4 along a, 18.5 along b and 16.8 along c of the calculated Pnma cell", "electronic permittivity": "a mean over directions, with 3.86 along a, 3.82 along b and 3.8 along c of the calculated Pnma cell", "refractive index": "a mean over directions, with 1.97 along a, 1.96 along b and 1.95 along c of the calculated Pnma cell"}, "vCPU_hours": 44, "longest_run": "r²SCAN0 DFPT Γ-point phonons with their ground state (36 atoms, 8 k-points): 1.8 h on 16 vCPUs (AMD EPYC)"}, {"method": "r²SCANh", "program": "dft", "structure_from": "r²SCANh", "calculation": "the dielectric response", "qualified_as": {"refractive index": "of the electrons alone, at long wavelengths", "birefringence": "of the electrons alone, at long wavelengths; in size"}, "caution": "Some of these results are doubtful; see the notes after them.", "values": {"static permittivity": 18.0, "electronic permittivity": 4.03, "refractive index": 2.01, "birefringence": 0.0171}, "details": {"static permittivity": "a mean over directions, with 17.2 along a, 19.5 along b and 17.4 along c of the calculated Pnma cell", "electronic permittivity": "a mean over directions, with 4.06 along a, 4.03 along b and 3.99 along c of the calculated Pnma cell", "refractive index": "a mean over directions, with 2.02 along a, 2.01 along b and 2 along c of the calculated Pnma cell"}, "vCPU_hours": 26, "longest_run": "r²SCANh DFPT Γ-point phonons with their ground state (36 atoms, 8 k-points): 64 min on 16 vCPUs (AMD EPYC)"}]}, "notes_on_the_results": {"notes_on_several_methods": [{"methods": ["B3LYP", "HSE06", "PBE0", "r²SCAN0", "r²SCANh"], "note": "The field's k-mesh was a little too coarse. So the response is corrected by two thirds of the change that r²SCAN shows from that mesh to a converged one, since HSE06's electronic permittivity changed by about that share in our tests."}]}}